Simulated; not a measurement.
{"formula": "HfPdSn", "space_group": "F-43m", "property": "Bader charges", "method": {"name": "r²SCAN, with Bader's analysis of the density", "program": "our DFT code", "known_error": "In our tests on over 100 crystals, our DFT code's and VASP's mean charges of an element differed by 0.01 e in the median, and by about 0.3 e at most, in perchlorates, where our DFT code's match a calculation with all the electrons."}, "notes": ["A Bader charge is not an oxidation state: in a salt it's usually smaller, and in an alloy it also counts how the atoms share the space.", "Our own script averages the atoms' charges, and gives any maximum of the density on a bond between two like atoms of a non-metal or metalloid to those atoms.", "The values leave out spin–orbit coupling.", "The remaining notes are on the crystal's structure and ground state.", "In an intermetallic compound, boride, carbide or silicide of a transition metal, the gap in r²SCAN can be too wide as well as too narrow."], "values": {"mean_charges_e": {"Hf": 1.71, "Pd": -1.53, "Sn": -0.18}, "mean_basin_volumes_Å3": {"Hf": 15.4, "Pd": 23.1, "Sn": 24.6}}, "structure": {"cell": {"a": 6.323}, "sites": [["Hf", "4a", 0, 0, 0], ["Pd", "4c", 0.25, 0.25, 0.25], ["Sn", "4b", 0.5, 0.5, 0.5]], "relaxed_in": "r²SCAN", "starting_structure": "a measured one from the Crystallography Open Database"}, "ground_state": {"method": "r²SCAN", "program": "our DFT code", "energy_above_hull_meV_per_atom": 0, "magnetic_order": "none"}, "run_times": {"this_property": ["Our DFT code, r²SCAN single point with Bader charges (3 atoms, 9×9×9 k-mesh): 4 s on 4 vCPUs (AMD EPYC)."]}}